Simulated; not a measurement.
{"formula": "Rb3ScCr2Se6", "space_group": "C2/m", "property": "refractive index and optical absorption", "method": {"name": "r²SCAN+rVV10 by independent particles, moved to HSE06's gap, without excitons, local fields, phonons or spin–orbit coupling", "program": "dft", "known_error": "We have no test on magnets, and in our tests on 54 other crystals with direct gaps over 1.2 eV, it missed the refractive index measured below the gap by 3% on average."}, "notes": ["In a magnet one shift for all transitions is crude, and those within an ion's own shell, which colour many such crystals, are missing.", "HSE06 can open a false gap in a magnetic chalcogenide, pnictide or intermetallic compound of V, Cr, Fe, Co or Ni that is really a metal, or make a real gap far too wide: in one of our tests three times the measured one.", "The onsets share the error of HSE06's gap. In our tests on 44 magnetic insulators of 3d metals, HSE06 missed the measured gap, mostly an edge of absorption, by 0.7 eV on average, and was usually too wide.", "Coordinates of k are in the reciprocal axes of the conventional cell.", "The remaining notes are on the crystal's structure and ground state.", "Without a U, the gap in r²SCAN+rVV10 of a compound with moments on an open d shell can be several times too narrow.", "r²SCAN+rVV10 can choose the wrong magnetic order, or give one to a crystal that really has none."], "caution": "Some of these results are doubtful; see the notes after them.", "values": {"refractive_index_at_long_wavelengths": 2.59, "electronic_permittivity": 6.69, "refractive_index_at_589_nm": 3.12, "refractive_index_at_589_nm_by_polarisation": {"perpendicular to the ab plane": 2.69, "along b": 3.3, "along a": 3.32}, "birefringence_at_long_wavelengths": 0.246, "birefringence_at_589_nm": 0.638, "abbe_number": null, "onset_of_direct_absorption_at_1_per_μm_eV": 2.18, "onset_above_band_gap_eV": 0.37, "onset_of_direct_absorption_at_10_per_μm_eV": 2.3, "direct_absorption_at_589_nm_per_μm": 0.034, "efficiency_of_an_ideal_solar_cell_0.5_μm_thick_by_direct_absorption_percent": 15.4}, "structure": {"cell": {"a": 6.723, "b": 11.642, "c": 8.075, "beta": 106.15}, "sites": [["Rb", "2a", 0, 0, 0], ["Rb", "4g", 0, 0.3379, 0], ["Sc", "2d", 0, 0.5, 0.5], ["Cr", "4h", 0, 0.1669, 0.5], ["Se", "4i", 0.2124, 0, 0.6778], ["Se", "8j", 0.2335, 0.3265, 0.6796]], "relaxed_in": "r²SCAN+rVV10", "starting_structure": "a calculated one from the Alexandria database"}, "ground_state": {"method": "r²SCAN+rVV10", "program": "dft", "energy_above_hull_meV_per_atom": 19, "magnetic_order": "ferromagnetic", "kind_of_order_is_decided_in_this_method": false}, "notes_on_the_results": {"notes": ["Every transition is moved up by 0.51 eV, which makes the least direct gap 2.08 eV, as in HSE06. The band gap in HSE06 is 1.81 eV, and without phonons nothing is absorbed between the two.", "The transition across r²SCAN+rVV10's least direct gap, at a point near k = (0, 0.22, 0), is forbidden or nearly so: its Kane energy 2|p|²/m is under 0.01 eV. The first transition at that point whose mean Kane energy is 1 eV or more lies 0.34 eV higher.", "Some polarisation reaches 1 per μm at 2.17 eV, and at 2.28 eV all of them do, a spread of 0.12 eV. The first polarisation lies at 7° from a and the last perpendicular to the ab plane, 85° apart.", "Up to 9 eV, the mean ε₂, smoothed by 0.1 eV, has peaks of 7.2 at 3.8 eV, 7.5 at 4.7 eV, 4.2 at 6.8 eV and 5.1 at 8.1 eV.", "Light of 589 nm lies above the direct gap, so the index there is the real part of a complex one, which we haven't tested and which can change fast with the wavelength. The mean index rises by 0.1836 from 656 to 486 nm, for an Abbe number of 11.6, which doesn't count, since the crystal absorbs at or near those wavelengths.", "Sunlight (AM1.5G) offers 19.4 mA/cm² above the band gap of 1.81 eV, of which a film 500 nm thick on a mirror, with no reflection at its front, absorbs 11.2 by direct transitions. With only the radiative loss of a perfect absorber with that gap, a film's efficiency would be 15.4%.", "The remaining notes are on the crystal's structure and ground state.", "The magnetic order is undecided, since the lowest states are too close to rank with confidence.", "The gap depends on the order: in r²SCAN+rVV10 and on the same k-points, another state, with opposed spins and no net moment, has a gap that is 0.08 eV wider."]}, "run_times": {"this_property": ["HSE06 single point with band energies (12 atoms, 3×3×3 k-mesh, bands at 9 k-points, spin-polarised): 56 s on 16 vCPUs (Intel Xeon).", "PBEsol+U single point (12 atoms, 12 k-points, spin-polarised): 10 s on 4 vCPUs (Intel Xeon).", "HSE06 single point (12 atoms, 3×3×3 k-mesh, spin-polarised): 55 s on 16 vCPUs (Intel Xeon).", "r²SCAN+rVV10 single point with independent-particle optics (12 atoms, 192 k-points, 155 bands, k·p interpolation between the k-points, spin-polarised): 2.3 min on 16 vCPUs (Intel Xeon).", "r²SCAN+rVV10 single point with independent-particle optics (12 atoms, 192 k-points, 1 k-point for the optics, 37 empty bands, spin-polarised): 84 s on 16 vCPUs (Intel Xeon).", "Together these used 89 vCPU-minutes."]}}